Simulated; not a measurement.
{"formula": "NaTmMgCl6", "space_group": "P-31c", "property": "refractive index and optical absorption", "method": {"name": "r²SCAN+rVV10 by independent particles, moved to HSE06's gap, without excitons, local fields, phonons or spin–orbit coupling", "program": "our DFT code", "known_error": "We have no test with 4f electrons held in the core, and in our tests on 54 other crystals with direct gaps over 1.2 eV, it missed the refractive index measured below the gap by 3% on average."}, "notes": ["The 4f electrons of Tm are held in the core, so every transition from or to them is missing, and the real crystal can absorb light below these onsets.", "The onsets rest on HSE06's gap, which is too narrow in such halides, and leave out excitons, which lower a real edge and so take back part of that error. In our tests on five, that gap lay from 1.5 eV under the measured edge of absorption to 0.3 above it.", "The remaining notes are on the crystal's structure and ground state.", "Tm is calculated as trivalent, with its 4f electrons held in the core, so their moment and levels are left out. Its PAW file is pslibrary's, regenerated with an added f projector that was set by agreement with VASP.", "Tm's empty 4f level may really lie below the conduction band, and narrow the gap.", "The gap in r²SCAN+rVV10 is usually too narrow, unless a real 4f level lies inside it."], "values": {"refractive_index_at_long_wavelengths": 1.7, "electronic_permittivity": 2.89, "refractive_index_at_589_nm": 1.72, "refractive_index_at_589_nm_by_polarisation": {"across c": 1.73, "along c": 1.71}, "birefringence_at_long_wavelengths": 0.02, "birefringence_at_589_nm": 0.021, "abbe_number": 46, "onset_of_direct_absorption_at_1_per_μm_eV": 6.83, "onset_above_band_gap_eV": 0.12, "onset_of_direct_absorption_at_10_per_μm_eV": 7.05, "direct_absorption_at_589_nm_per_μm": 0, "efficiency_of_an_ideal_solar_cell_0.5_μm_thick_by_direct_absorption_percent": 0.0}, "structure": {"cell": {"a": 6.516, "c": 12.044}, "sites": [["Na", "2b", 0, 0, 0], ["Tm", "2c", "1/3", "2/3", 0.25], ["Mg", "2d", "2/3", "1/3", 0.25], ["Cl", "12i", 0.0106, 0.3598, 0.6312]], "relaxed_in": "r²SCAN+rVV10", "starting_structure": "a calculated one from the Alexandria database"}, "ground_state": {"method": "r²SCAN+rVV10", "program": "our DFT code", "energy_above_hull_meV_per_atom": 0, "magnetic_order_without_4f_moments": "none"}, "notes_on_the_results": {"notes": ["Every transition is moved up by 0.89 eV, which makes the least direct gap 6.78 eV, as in HSE06. The band gap in HSE06 is 6.71 eV, and without phonons nothing is absorbed between the two.", "The transition across r²SCAN+rVV10's least direct gap, at Γ, is forbidden or nearly so: its Kane energy 2|p|²/m is under 0.01 eV. The first transition at that point whose mean Kane energy is 1 eV or more lies 0.30 eV higher.", "Up to 14 eV, the mean ε₂, smoothed by 0.1 eV, has peaks of 3.7 at 7.7 eV, 5.2 at 9.9 eV and 4.7 at 11.5 eV."]}, "run_times": {"this_property": ["Our DFT code, HSE06 single point with band energies (18 atoms, 18 k-points, bands at 6 k-points): 2.3 min on 16 vCPUs (Intel Xeon).", "Our DFT code, r²SCAN+rVV10 single point with independent-particle optics (18 atoms, 48 k-points, 170 bands, k·p interpolation between the k-points): 2.5 min on 4 vCPUs (Intel Xeon).", "Our DFT code, r²SCAN+rVV10 single point with independent-particle optics (18 atoms, 48 k-points, 1 k-point for the optics, 62 empty bands): 66 s on 4 vCPUs (Intel Xeon).", "Together these used 51 vCPU-minutes."]}}